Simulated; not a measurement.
{"formula": "Na2CuAlAs2", "space_group": "Ibam", "property": "electric field gradients and quadrupole couplings", "method": {"name": "r²SCAN", "program": "dft", "known_error": "In our tests on 74 crystals, 83 quadrupole couplings of various elements lay typically 10% from the measured ones, and within 25% four times in five, though small ones can be far off."}, "notes": ["The gradients are for atoms at rest. Vzz is the tensor's principal value of largest size. A coupling is the size of eQVzz/h, for the isotope's tabulated quadrupole moment Q (Stone, IAEA, INDC(NDS)-0833, 2021).", "The remaining notes are on the crystal's structure and ground state.", "The gap in r²SCAN is typically 20 to 30% too narrow, by our tests."], "structure": {"cell": {"a": 5.61, "b": 14.05, "c": 5.952}, "sites": [["Na", "8j", 0.2297, 0.1758, 0], ["Cu", "4a", 0, 0, 0.25], ["Al", "4b", 0.5, 0, 0.25], ["As", "8j", 0.2374, 0.3934, 0]], "relaxed_in": "r²SCAN", "starting_structure": "a guess, made by putting other elements into another crystal's structure, and relaxing or resizing it with learned potentials"}, "values": {"sites": {"Na": {"Vzz_1e21_V_per_m2": 0.44, "asymmetry": 0.71, "isotope": "23Na", "quadrupole_coupling_size_MHz": 1.11, "highest_NQR_line_MHz": 0.602}, "Cu": {"Vzz_1e21_V_per_m2": -0.49, "asymmetry": 0.3, "Vzz_axis": "along c", "isotope": "63Cu", "quadrupole_coupling_size_MHz": 2.6, "highest_NQR_line_MHz": 1.32}, "Al": {"Vzz_1e21_V_per_m2": -0.3, "asymmetry": 0.38, "isotope": "27Al", "quadrupole_coupling_size_MHz": 1.05, "highest_NQR_line_MHz": 0.307}, "As": {"Vzz_1e21_V_per_m2": -2.66, "asymmetry": 0.34, "isotope": "75As", "quadrupole_coupling_size_MHz": 20.0, "highest_NQR_line_MHz": 10.2}}}, "ground_state": {"method": "r²SCAN", "program": "dft", "energy_above_hull_meV_per_atom": 0, "magnetic_order": "none"}, "notes_on_the_results": {"notes": ["By Löwdin's projections, Cu's d orbitals hold 9.82 electrons, and dxy + dx²−y² − (dxz + dyz)/2 − dz² is −0.01, with z along the axis of Vzz. These counts move charge from anions to cations, so they compare only between sites with like neighbours, and to about 0.03 electron. A positive imbalance makes Vzz more positive, but uneven p orbitals, which aren't counted, often outweigh it."]}, "run_times": {"this_property": ["r²SCAN single point with electric field gradients (12 atoms, 160 k-points): 23 s on 4 vCPUs (Intel Xeon).", "r²SCAN single point (12 atoms, 160 k-points): 30 s on 4 vCPUs (Intel Xeon).", "Together these used 3.5 vCPU-minutes."]}}